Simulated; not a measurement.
{"formula": "Eu2Sn2O7", "space_group": "Fd-3m", "property": "electric field gradients and quadrupole couplings", "method": {"name": "r²SCAN", "program": "dft", "known_error": "In our tests on 74 crystals, none a known magnet or with a U, 83 quadrupole couplings lay typically 10% from the measured ones, but small ones can be far off, and in four salts with nearly degenerate d orbitals Fe's Mössbauer splittings were mostly 1.6 to 3 times too large."}, "notes": ["The gradients are for atoms at rest. Vzz is the tensor's principal value of largest size. A coupling is the size of eQVzz/h, for the isotope's tabulated quadrupole moment Q (Stone, IAEA, INDC(NDS)-0833, 2021). A site's number counts its element's sites in the structure's order.", "Spin–orbit coupling is left out, which can move the gradients at and beside Eu and Sn. In our tests it moved some heavy elements' by next to nothing, and Bi's in Bi₂Se₃ by over half.", "The gradients are those of the magnetic state, whose order, uneven filling of the orbitals or slight distortion can give a site a gradient or an asymmetry that the structure's symmetry forbids. Where it makes a site's atoms differ, the largest is given. An NQR line leaves out the hyperfine field of that order, which would split it.", "The remaining notes are on the crystal's structure and ground state.", "r²SCAN puts Eu's filled 4f levels too high, which narrows the gap of a compound of divalent Eu or closes it, and its volume can be 5% too small. It also binds trivalent Eu too weakly, by about 0.6 eV for each Eu atom beyond its usual error, in our test against measurement.", "Beside the open 4f shell of trivalent Ce, Eu or Yb, the gap in r²SCAN usually opens at the 4f levels, and was 4 to 8 times too narrow in our tests on five oxides.", "r²SCAN can choose the wrong magnetic order, or give one to a crystal that really has none."], "caution": "The crystal's structure or ground state is in some doubt; see the notes after the results.", "structure": {"origin_choice": 2, "cell": {"a": 10.507}, "sites": [["Eu", "16c", 0, 0, 0], ["Sn", "16d", 0.5, 0.5, 0.5], ["O", "8a", 0.125, 0.125, 0.125], ["O", "48f", 0.4153, 0.125, 0.125]], "relaxed_in": "r²SCAN", "starting_structure": "a calculated one from the Materials Project"}, "values": {"sites": {"Eu": {"Vzz_1e21_V_per_m2": null}, "Sn": {"Vzz_1e21_V_per_m2": 8.22, "asymmetry": 0.0}, "O1": {"Vzz_1e21_V_per_m2": 0.0}, "O2": {"Vzz_1e21_V_per_m2": -5.51, "asymmetry": 0.39, "Vzz_axis": "along ⟨110⟩", "isotope": "17O", "quadrupole_coupling_size_MHz": 3.41, "highest_NQR_line_MHz": 0.996}}}, "ground_state": {"method": "r²SCAN", "program": "dft", "energy_above_hull_meV_per_atom": 0, "magnetic_order": "ferromagnetic"}, "notes_on_the_results": {"notes": ["In 10²¹ V/m², Vzz comes out as −13.4 (asymmetry 0.00) at Eu. That isn't given as a value, since the f shell isn't half full, and this calculation can't be relied on for which of its orbitals are filled.", "By Löwdin's projections, O2's p orbital along the axis of Vzz holds 1.77 electrons, and the two across it 1.63 each on average. These counts move charge from anions to cations, so they compare only between sites with like neighbours, and to about 0.03 electron. In our tests an imbalance of under 0.2 electron followed the gradient poorly.", "The remaining notes are on the crystal's structure and ground state.", "Its Eu has a moment of about 6 μB, which marks it as trivalent, or nearly so. The real trivalent ion has no moment in its ground state, since its orbital moment, which is left out here, cancels its spin. r²SCAN also puts its one empty majority-spin 4f level at or just above the Fermi level, which closes any real gap or makes it far too narrow."]}, "run_times": {"this_property": ["r²SCAN single point with electric field gradients (22 atoms, 128 k-points, spin-polarised): 48 s on 4 vCPUs (AMD EPYC).", "r²SCAN single point (22 atoms, 128 k-points, spin-polarised): 57 s on 4 vCPUs (AMD EPYC).", "Together these used 7.0 vCPU-minutes."]}}